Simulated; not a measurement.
{"formula": "La2Ni3OsSi4", "space_group": "P-4m2", "property": "relaxed structure and formation energy", "method": {"name": "r²SCAN", "program": "dft", "known_error": "On alloys and other crystals with few anions or none in our tests, it missed measured formation enthalpies by 0.05 eV per atom and volumes by 1.5% on average. Its competing phases and elements may have used any of our builds. Put on one zero, their energies agreed within 0.13 meV per atom in nine of ten, but about one magnetic run in fifty ended in another state."}, "notes": ["A learned potential took the relaxation's first steps, and DFT finished it. No distortion of lower symmetry was looked for, except any that an order of spins or orbitals brings, so the crystal may be unstable against one.", "The values with spin–orbit coupling rest on a further run, with no atom moved. All the others leave it out.", "The hull is built from a list of measured and predicted phases of these elements, in the same method. Most of those were relaxed by a learned potential and then loosely by DFT, which in a few left the potential's cell as it was.", "In our tests the cohesive energies of 22 transition metals missed by 0.4 eV per atom on average, and a compound carries its elements' errors in proportion.", "The states at the Fermi level are averaged over about 0.1 eV.", "A label such as Ni1 counts that element's sites, in the structure's order.", "Our list of phases has no other structure of this formula, so none was compared."], "structure": {"cell": {"a": 4.066, "c": 9.924}, "sites": [["La", "2g", 0, 0.5, 0.2606], ["Ni", "1a", 0, 0, 0], ["Ni", "2g", 0, 0.5, 0.6198], ["Os", "1b", 0.5, 0.5, 0], ["Si", "1c", 0.5, 0.5, 0.5], ["Si", "1d", 0, 0, 0.5], ["Si", "2g", 0, 0.5, 0.8725]], "relaxed_in": "r²SCAN", "before_relaxation": {"source": "a calculated one from the Alexandria database", "space_group": "P-4m2", "cell": {"a": 4.09, "c": 9.913}, "sites": [["La", "2g", 0, 0.5, 0.26], ["Ni", "1a", 0, 0, 0], ["Ni", "2g", 0, 0.5, 0.6212], ["Os", "1b", 0.5, 0.5, 0], ["Si", "1c", 0.5, 0.5, 0.5], ["Si", "1d", 0, 0, 0.5], ["Si", "2g", 0, 0.5, 0.871]]}}, "values": {"formation_energy_eV_per_atom": -0.778, "energy_above_hull_meV_per_atom": 0, "cohesive_energy_eV_per_atom": 5.64, "band_gap_eV": 0.0, "states_at_fermi_level_per_eV_per_atom": 0.37, "unenhanced_sommerfeld_coefficient_mJ_per_K2_per_mol_of_atoms": 0.88, "density_g_per_cm3": 7.65, "volume_Å3_per_atom": 16.41, "magnetic_order": "none", "formation_energy_with_spin_orbit_eV_per_atom": -0.776, "band_gap_with_spin_orbit_eV": 0.0, "states_at_fermi_level_with_spin_orbit_per_eV_per_atom": 0.37, "dimensions_of_bonding": 3, "is_polar": false, "nearest_neighbours_Å": {"Ni–Si": 2.36, "Os–Si": 2.39, "La–Ni": 3.11}, "neighbours": {"La": "6 Ni (4 at 3.11 and 2 at 3.29 Å), 8 Si (4 at 3.13 and 4 at 3.16 Å) and 2 Os at 3.29 Å", "Ni1": "4 Si at 2.39 Å, 4 Os at 2.88 Å and 4 La at 3.29 Å", "Ni2": "5 Si (4 at 2.36 and 1 at 2.51 Å) and 4 La at 3.11 Å", "Os": "4 Si at 2.39 Å, 4 Ni at 2.88 Å and 4 La at 3.29 Å", "Si1 and Si2": "4 Ni at 2.36 Å, 4 Si at 2.88 Å and 4 La at 3.13 Å", "Si3": "3 Ni (2 at 2.39 and 1 at 2.51 Å), 2 Os at 2.39 Å and 4 La at 3.16 Å"}, "shortest_distances_of_other_pairs_Å": {"Ni–Ni": 3.73}, "lowest_mixture_of_other_formulas": [{"formula": "LaNi2Si2", "space_group": "I4/mmm", "share_of_atoms": 0.75, "formation_energy_eV_per_atom": -0.778, "structure_is_from": "the Materials Project"}, {"formula": "LaOs2Si2", "space_group": "I4/mmm", "share_of_atoms": 0.25, "formation_energy_eV_per_atom": -0.759, "structure_is_from": "the Materials Project"}], "energy_above_that_mixture_meV_per_atom": -5}, "notes_on_the_results": {"notes": ["The formation energy is relative to double hcp La, ferromagnetic fcc Ni, hcp Os and diamond Si.", "The relaxed crystal is itself among the listed phases, one from Alexandria.", "No lower state came from starting with parallel spins."]}, "run_times": {"relaxation_and_ground_state": ["The learned potential PET-OMat, first guess at the structure, which DFT may not use (10 atoms): 9 s on 4 vCPUs (AMD EPYC).", "r²SCAN single point, 5 runs (10 atoms): from 10 s (196 k-points, light settings) to 28 s (196 k-points, spin-polarised, light settings) on 4 vCPUs (Intel Xeon), summing to 1.7 min.", "r²SCAN relaxation (10 atoms, 256 k-points, 5 steps): 17 s on 16 vCPUs (Intel Xeon).", "r²SCAN single point with band energies (10 atoms, 256 k-points, bands at 148 k-points): 11 s on 16 vCPUs (Intel Xeon).", "r²SCAN single point with density of states (10 atoms, 147 k-points, 1,176-point k-mesh for the density of states): 24 s on 4 vCPUs (Intel Xeon).", "r²SCAN+SOC single point with density of states (10 atoms, 147 k-points, 1,176-point k-mesh for the density of states): 24 s on 16 vCPUs (AMD EPYC).", "Together these used 23 vCPU-minutes."]}}